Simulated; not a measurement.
{"formula": "Cs2RbRhF6", "space_group": "Fm-3m", "property": "Bader charges", "method": {"name": "r²SCAN, with Bader's analysis of the density", "program": "our DFT code", "known_error": "In our tests on over 100 crystals, our DFT code's and VASP's mean charges of an element differed by 0.01 e in the median, and by about 0.3 e at most, in perchlorates, where our DFT code's match a calculation with all the electrons."}, "notes": ["A Bader charge is not an oxidation state: in a salt it's usually smaller, and in an alloy it also counts how the atoms share the space.", "Our own script averages the atoms' charges, and gives any maximum of the density on a bond between two like atoms of a non-metal or metalloid to those atoms.", "The remaining notes are on the crystal's structure and ground state.", "In our tests on compounds of Rh, Ir, Pd, Pt or Au with oxygen or a halogen, the gap in r²SCAN was typically 30 to 50% narrower than HSE06's, which may itself be too wide."], "structure": {"cell": {"a": 9.25}, "sites": [["Cs", "8c", 0.25, 0.25, 0.25], ["Rb", "4a", 0, 0, 0], ["Rh", "4b", 0.5, 0.5, 0.5], ["F", "24e", 0.2853, 0, 0]], "relaxed_in": "r²SCAN", "starting_structure": "a calculated one from the Open Quantum Materials Database"}, "values": {"mean_charges_e": {"Cs": 0.93, "Rb": 0.9, "Rh": 1.65, "F": -0.73}, "mean_basin_volumes_Å3": {"Cs": 35.5, "Rb": 23.0, "Rh": 11.7, "F": 15.4}}, "ground_state": {"method": "r²SCAN", "program": "our DFT code", "energy_above_hull_meV_per_atom": 0, "magnetic_order": "none"}, "run_times": {"this_property": ["Our DFT code, r²SCAN single point with Bader charges (10 atoms, 6×6×6 k-mesh): 5 s on 4 vCPUs (AMD EPYC)."]}}